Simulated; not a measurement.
{"formula": "TiPd", "space_group": "P4/mmm", "property": "altermagnetism and spin splitting", "method": {"name": "r²SCAN", "program": "dft", "known_error": "Its classing of a given order agreed with a second analysis for all 137 antiferromagnets in our tests, so it is as sure as the calculated order and structure."}, "notes": ["The remaining notes are on the crystal's structure and ground state.", "r²SCAN can give a metal moments that are too large, or that the real one lacks, and can choose the wrong order."], "structure": {"cell": {"a": 2.832, "c": 3.85}, "sites": [["Ti", "1a", 0, 0, 0], ["Pd", "1d", 0.5, 0.5, 0.5]], "relaxed_in": "r²SCAN", "starting_structure": "a calculated one from the Alexandria database"}, "values": {"is_altermagnet": false, "largest_spin_moment_within_a_sphere_μB": 0.65}, "ground_state": {"method": "r²SCAN", "program": "dft", "energy_above_hull_meV_per_atom": 9, "magnetic_order": "antiferromagnetic"}, "notes_on_the_results": {"notes": ["In the calculated order, spins are parallel out to 2.83 Å, and opposed in all of the Ti–Ti pairs at 3.85 Å and in none at 4.00 Å. The real crystal's pattern can be another.", "It isn't an altermagnet, since a translation takes one spin's atoms to the other's, which makes the two spins' bands the same at every k-point. None of the orders that were searched is one.", "The remaining notes are on the crystal's structure and ground state.", "Another structure of this formula, one built by analogy in space group P31m, lies 9 meV per atom below the crystal."]}}